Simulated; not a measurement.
{"formula": "RbK2YbV2O8", "space_group": "P-3m1", "property": "refractive index and optical absorption", "method": {"name": "r²SCAN by independent particles, moved to HSE06's gap, without excitons, local fields, phonons or spin–orbit coupling", "program": "dft", "known_error": "We have no test on compounds of ytterbium, and in our tests on 54 other crystals with direct gaps over 1.2 eV, it missed the refractive index measured below the gap by 3% on average."}, "notes": ["Spin–orbit coupling, which is left out, splits a partly filled f shell, and may change the gap and this spectrum markedly.", "The onsets share the error of HSE06's gap. We have no test on such magnets, and in our tests on 44 magnetic insulators of 3d metals HSE06 missed the measured gap by 0.7 eV on average.", "The remaining notes are on the crystal's structure and ground state.", "r²SCAN binds trivalent Yb too weakly, by about 0.6 eV for each Yb atom beyond its usual error, and divalent YbCl₂ by 0.4, in our tests against measurement. It also puts Yb's filled 4f levels too high, which narrows the gap of a compound of divalent Yb or closes it.", "Beside the open 4f shell of trivalent Ce, Eu or Yb, the gap in r²SCAN usually opens at the 4f levels, and was 4 to 8 times too narrow in our tests on five oxides.", "With spin–orbit coupling a gap in r²SCAN is usually too narrow, so it needn't be nearer the real one than the gap without.", "r²SCAN can choose the wrong magnetic order, or give one to a crystal that really has none."], "caution": "Some of these results are doubtful; see the notes after them.", "structure": {"cell": {"a": 5.903, "c": 7.589}, "sites": [["Rb", "1a", 0, 0, 0], ["K", "2d", "1/3", "2/3", 0.3115], ["Yb", "1b", 0, 0, 0.5], ["V", "2d", "1/3", "2/3", 0.7517], ["O", "2d", "1/3", "2/3", 0.9689], ["O", "6i", 0.1746, 0.8254, 0.6713]], "relaxed_in": "r²SCAN", "starting_structure": "a calculated one from the Alexandria database"}, "values": {"refractive_index_at_long_wavelengths": 1.71, "electronic_permittivity": 2.94, "refractive_index_at_589_nm": 1.73, "refractive_index_at_589_nm_by_polarisation": {"across c": 1.72, "along c": 1.76}, "birefringence_at_long_wavelengths": 0.044, "birefringence_at_589_nm": 0.045, "abbe_number": 54, "onset_of_direct_absorption_at_1_per_μm_eV": 4.85, "onset_above_band_gap_eV": 0.04, "onset_of_direct_absorption_at_10_per_μm_eV": 5.22, "direct_absorption_at_589_nm_per_μm": 0, "efficiency_of_an_ideal_solar_cell_0.5_μm_thick_by_direct_absorption_percent": 0.0}, "ground_state": {"method": "r²SCAN", "program": "dft", "energy_above_hull_meV_per_atom": 0, "magnetic_order": "ferromagnetic", "kind_of_order_is_decided_in_this_method": false}, "notes_on_the_results": {"notes": ["The shift to HSE06's gap, of 3.77 eV, is probably set by d or f levels. It would then be false for the other transitions, and this spectrum far from the real one.", "Every transition is moved up by 3.77 eV, which makes the least direct gap 4.83 eV, as in HSE06. That is also its band gap, to within 0.02 eV.", "The transition across r²SCAN's least direct gap, at M, is forbidden or nearly so: its Kane energy 2|p|²/m is under 0.01 eV. No transition at that point up to 3.0 eV higher has a mean Kane energy of 1 eV.", "Some polarisation reaches 1 per μm at 4.84 eV, and at 5.34 eV all of them do, a spread of 0.49 eV. By axis, it is first reached at 4.84 eV across c and 5.34 eV along c. In between, the strongest absorption falls back to 0.01 per μm, at 5.07 eV.", "Up to 12 eV, the mean ε₂, smoothed by 0.1 eV, has peaks of 0.47 at 5.3 eV, 3.8 at 8.3 eV and 6.1 at 9.7 eV.", "The shift exceeds the gap that it corrects, so the strength of the absorption near the edge is uncertain. Where that absorption is strong, the index is uncertain too, even at long wavelengths. In a magnet one shift for all transitions is crude, and those within an ion's own shell, which colour many such crystals, are missing. r²SCAN misplaces the f levels of Yb, so the transitions from or to them are unreliable.", "The remaining notes are on the crystal's structure and ground state.", "The magnetic order is undecided, since the lowest states are too close to rank with confidence."]}, "run_times": {"this_property": ["HSE06 single point with band energies (14 atoms, 36 k-points, bands at 3 k-points, spin-polarised): 2.2 min on 16 vCPUs (Intel Xeon).", "r²SCAN single point with independent-particle optics, 2 runs (14 atoms, 288 k-points, spin-polarised): 67 s (1 k-point for the optics, 35 empty bands) and 2.0 min (62 empty bands, k·p interpolation between the k-points) on 16 vCPUs.", "Together these used 85 vCPU-minutes."]}}